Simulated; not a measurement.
{"material": "amorphous Hf₀.₉Ca₀.₁O₁.₉ on InAlAs₂", "family": "amorphous insulators on silicon, germanium and other cubic channels", "design": {"channel": "InAlAs2", "host": "Hf", "guest": "Ca", "share": 0.1, "nitrogen": 0}, "what": "one cell of amorphous Hf₀.₉Ca₀.₁O₁.₉", "formula": "Ca3Hf31O65", "method": "Quenched from the melt with the learned potential PET-MAD, which also gave the vibrations, and relaxed with its cell in r²SCAN (our DFT code). The gap with vibrations is from one snapshot, so its difference from the gap at rest is noisy. A gap is at Γ. It passes over one filled level for every 20 anions, and up to as many empty ones that are spread over fewer than ten atoms. The optical permittivity is from r²SCAN in VASP.", "check_against_measurements": {"summary": "This method failed its check, against internal photoemission from one group on 12 channels and photoemission from seven groups on silicon. Between channels, a change in the insulator's conduction edge over the channel's valence edge was 0.68 eV off (root mean square), where 0.5 was allowed and predicting no change gives 0.70. A change of insulator was 0.69 eV off for electrons, against 0.64, and 0.87 for holes, against 0.92. Without silica, both were about twice as far off as predicting no change. Against internal photoemission, the conduction edges of insulators other than silica lay 0.5 eV too low on silicon, on average, and 0.5 eV too high on germanium. Barriers for holes were 0.7 eV too high on average, and Al₂O₃'s and HfO₂'s on silicon 0.9 to 2.3 eV too high. Nine of the alloy channels weren't compared, SiGe among them. The channel's gap, which the barrier for electrons subtracts, is unchecked, as are the density, the permittivity and the bonds.", "properties": {}}, "caveats": ["By our own rule, a cell is partly crystallised if its cations' strongest Bragg peak is over half a perfect crystal's. Glassy ones have 0.15 to 0.4 of it, and some lie between.", "The hybrid's gaps of these glasses can miss those of real films by about 2 eV either way. Silica's is 9.9 eV against a measured 8.9 (Afanas'ev and Stesmans, 2000)."], "quench_ps": 13.8, "partly_crystallised": false, "density_g_cm3": 8.428, "optical_permittivity_zz": 4.03, "gap_ev": {"r2scan": 4.539, "hse06": 5.625, "dielectric_dependent_pbe0": 6.363, "dielectric_dependent_pbe0_with_vibrations": 6.088}, "cations": {"Ca": {"anions_around": 7.0, "median_bond_angstrom": 2.409}, "Hf": {"anions_around": 6.226, "median_bond_angstrom": 2.099}}, "largest_force_left_ev_angstrom": 0.027, "structure_from_learned_potential": {"lattice_angstrom": [[11.053, 0.0, 0.0], [0.0, 11.053, 0.0], [0.0, 0.0, 11.053]], "sites_fractional": [["Ca", 0.7674, 0.6845, 0.9803], ["Hf", 0.5709, 0.4265, 0.9759], ["Ca", 0.842, 0.2947, 0.3178], ["Hf", 0.2123, 0.9239, 0.5236], ["Hf", 0.1968, 0.6256, 0.3848], ["O", 0.8601, 0.0163, 0.2433], ["O", 0.4184, 0.4767, 0.6206], ["Hf", 0.0808, 0.275, 0.7603], ["O", 0.6831, 0.5023, 0.6268], ["O", 0.4853, 0.929, 0.9189], ["O", 0.6683, 0.1789, 0.5689], ["O", 0.9475, 0.3076, 0.1418], ["O", 0.9819, 0.1897, 0.4241], ["Hf", 0.5411, 0.0983, 0.4649], ["O", 0.0525, 0.8204, 0.6986], ["O", 0.1674, 0.1644, 0.8876], ["O", 0.4439, 0.2345, 0.5489], ["O", 0.569, 0.6169, 0.0283], ["Hf", 0.3509, 0.6413, 0.6547], ["O", 0.9035, 0.6423, 0.6858], ["O", 0.8037, 0.9282, 0.635], ["O", 0.5163, 0.8799, 0.2101], ["Hf", 0.3662, 0.3896, 0.4694], ["O", 0.3482, 0.6911, 0.044], ["Hf", 0.4432, 0.5824, 0.1826], ["O", 0.5317, 0.4257, 0.1833], ["Hf", 0.9337, 0.5815, 0.2921], ["Hf", 0.5833, 0.3424, 0.6453], ["O", 0.7067, 0.3303, 0.0741], ["O", 0.2363, 0.0006, 0.6809], ["O", 0.2598, 0.7446, 0.5181], ["O", 0.9776, 0.3879, 0.6438], ["O", 0.1983, 0.037, 0.3807], ["O", 0.3768, 0.4455, 0.0153], ["O", 0.1263, 0.642, 0.9858], ["Hf", 0.5681, 0.0883, 0.9449], ["Hf", 0.9419, 0.9088, 0.0803], ["O", 0.1108, 0.6162, 0.225], ["O", 0.0094, 0.6775, 0.4356], ["O", 0.4125, 0.1322, 0.8421], ["Hf", 0.0522, 0.1972, 0.0417], ["O", 0.5484, 0.9857, 0.6423], ["O", 0.5519, 0.4144, 0.4469], ["O", 0.7761, 0.5161, 0.3576], ["Hf", 0.6469, 0.8265, 0.6322], ["Hf", 0.3254, 0.2696, 0.9342], ["Hf", 0.7924, 0.1175, 0.6942], ["O", 0.4234, 0.5945, 0.8256], ["Hf", 0.2564, 0.1667, 0.264], ["O", 0.969, 0.1328, 0.7188], ["O", 0.9384, 0.533, 0.8787], ["Hf", 0.8652, 0.4157, 0.018], ["O", 0.1334, 0.8878, 0.0086], ["O", 0.389, 0.8008, 0.7511], ["O", 0.6222, 0.93, 0.4108], ["O", 0.928, 0.7996, 0.9286], ["O", 0.5191, 0.3473, 0.8178], ["Hf", 0.4635, 0.8191, 0.3666], ["Hf", 0.5737, 0.2484, 0.1962], ["O", 0.6653, 0.1663, 0.3307], ["O", 0.2059, 0.4928, 0.5099], ["O", 0.6326, 0.0832, 0.112], ["O", 0.2135, 0.3893, 0.8512], ["O", 0.0431, 0.8533, 0.2233], ["O", 0.8695, 0.5649, 0.1211], ["Hf", 0.4017, 0.9806, 0.7446], ["Hf", 0.6826, 0.9563, 0.2302], ["Hf", 0.0106, 0.027, 0.3397], ["O", 0.4364, 0.1647, 0.2935], ["O", 0.9505, 0.0607, 0.989], ["O", 0.7522, 0.7268, 0.5156], ["O", 0.0289, 0.9188, 0.4847], ["O", 0.2268, 0.2972, 0.3738], ["O", 0.1855, 0.265, 0.6163], ["O", 0.0939, 0.1006, 0.1934], ["O", 0.3915, 0.9566, 0.4699], ["O", 0.341, 0.5152, 0.3234], ["O", 0.7684, 0.8426, 0.1169], ["Hf", 0.8348, 0.4716, 0.7326], ["Hf", 0.266, 0.5528, 0.9154], ["Ca", 0.0709, 0.9816, 0.8262], ["Hf", 0.0271, 0.6858, 0.8254], ["O", 0.49, 0.24, 0.0288], ["O", 0.64, 0.758, 0.8022], ["O", 0.7079, 0.0801, 0.8436], ["O", 0.999, 0.4331, 0.3567], ["O", 0.9683, 0.307, 0.9095], ["O", 0.7258, 0.4834, 0.8951], ["Hf", 0.4907, 0.7422, 0.908], ["Hf", 0.1814, 0.76, 0.1215], ["O", 0.5485, 0.6562, 0.3112], ["Hf", 0.9273, 0.7829, 0.5681], ["O", 0.5134, 0.7169, 0.5426], ["Hf", 0.6424, 0.5761, 0.4564], ["Hf", 0.079, 0.3368, 0.4908], ["O", 0.7554, 0.3026, 0.7262], ["O", 0.3059, 0.7502, 0.2784], ["O", 0.2412, 0.2421, 0.0943], ["O", 0.1976, 0.6231, 0.7551]]}, "structure_after_r2scan": {"lattice_angstrom": [[11.067, -0.151, 0.321], [-0.151, 10.926, -0.171], [0.321, -0.171, 10.92]], "sites_fractional": [["Ca", 0.7644, 0.6962, 0.9645], ["Hf", 0.5707, 0.4287, 0.9726], ["Ca", 0.8165, 0.3197, 0.3597], ["Hf", 0.191, 0.9074, 0.5402], ["Hf", 0.1959, 0.5962, 0.3806], ["O", 0.8638, 0.9857, 0.2744], ["O", 0.4737, 0.4811, 0.5646], ["Hf", 0.0819, 0.2674, 0.773], ["O", 0.7037, 0.4824, 0.5982], ["O", 0.475, 0.9245, 0.9138], ["O", 0.6817, 0.1839, 0.5594], ["O", 0.9333, 0.3363, 0.1659], ["O", 0.9575, 0.2141, 0.4568], ["Hf", 0.547, 0.0931, 0.4743], ["O", 0.0693, 0.8129, 0.6782], ["O", 0.1593, 0.1634, 0.9025], ["O", 0.4544, 0.2371, 0.5553], ["O", 0.5632, 0.6261, 0.0111], ["Hf", 0.3564, 0.6221, 0.631], ["O", 0.8969, 0.6492, 0.6871], ["O", 0.8029, 0.9299, 0.6286], ["O", 0.493, 0.9153, 0.2415], ["Hf", 0.3923, 0.3675, 0.4339], ["O", 0.3453, 0.6947, 0.0273], ["Hf", 0.4369, 0.5922, 0.169], ["O", 0.5343, 0.4408, 0.1619], ["Hf", 0.9524, 0.5986, 0.2698], ["Hf", 0.5898, 0.3374, 0.6468], ["O", 0.7038, 0.3291, 0.0602], ["O", 0.2225, 0.9989, 0.6931], ["O", 0.2737, 0.7364, 0.5017], ["O", 0.9894, 0.391, 0.6633], ["O", 0.1888, 0.0096, 0.3765], ["O", 0.3722, 0.4515, 0.0105], ["O", 0.1279, 0.6569, 0.9709], ["Hf", 0.5577, 0.0848, 0.9476], ["Hf", 0.9364, 0.9004, 0.0963], ["O", 0.1313, 0.5847, 0.2062], ["O", 0.0277, 0.6994, 0.428], ["O", 0.4063, 0.1266, 0.8438], ["Hf", 0.0456, 0.21, 0.067], ["O", 0.5589, 0.0004, 0.6478], ["O", 0.584, 0.3838, 0.376], ["O", 0.795, 0.5265, 0.3531], ["Hf", 0.6445, 0.8342, 0.6138], ["Hf", 0.3239, 0.2666, 0.9402], ["Hf", 0.7925, 0.1167, 0.6956], ["O", 0.4217, 0.5841, 0.7995], ["Hf", 0.2555, 0.1472, 0.2671], ["O", 0.9628, 0.126, 0.737], ["O", 0.9429, 0.5329, 0.873], ["Hf", 0.8612, 0.4232, 0.0227], ["O", 0.133, 0.9087, 0.0568], ["O", 0.3838, 0.7964, 0.7371], ["O", 0.6184, 0.9175, 0.4247], ["O", 0.9437, 0.8111, 0.9224], ["O", 0.5129, 0.3452, 0.8151], ["Hf", 0.4462, 0.8128, 0.3825], ["Hf", 0.5788, 0.2628, 0.2002], ["O", 0.6633, 0.1473, 0.3246], ["O", 0.2459, 0.4866, 0.5225], ["O", 0.6244, 0.0865, 0.1115], ["O", 0.2187, 0.3822, 0.8505], ["O", 0.0014, 0.7733, 0.2054], ["O", 0.8641, 0.583, 0.1131], ["Hf", 0.3928, 0.9788, 0.7301], ["Hf", 0.6723, 0.9656, 0.2347], ["Hf", 0.9936, 0.0538, 0.3748], ["O", 0.43, 0.1991, 0.307], ["O", 0.9485, 0.0658, 0.0237], ["O", 0.7529, 0.7213, 0.5046], ["O", 0.0137, 0.9398, 0.5079], ["O", 0.2256, 0.2816, 0.3811], ["O", 0.1813, 0.2526, 0.6204], ["O", 0.0741, 0.1311, 0.2303], ["O", 0.3843, 0.9581, 0.5074], ["O", 0.3455, 0.4972, 0.3083], ["O", 0.7534, 0.8561, 0.1052], ["Hf", 0.8358, 0.4732, 0.7291], ["Hf", 0.2659, 0.5517, 0.9047], ["Ca", 0.0618, 0.9816, 0.8428], ["Hf", 0.0345, 0.682, 0.8125], ["O", 0.484, 0.2416, 0.0355], ["O", 0.6402, 0.76, 0.7827], ["O", 0.7042, 0.0792, 0.8467], ["O", 0.0418, 0.4719, 0.388], ["O", 0.9757, 0.3107, 0.9313], ["O", 0.7275, 0.4925, 0.8906], ["Hf", 0.4865, 0.7417, 0.8856], ["Hf", 0.1801, 0.7531, 0.1218], ["O", 0.5441, 0.6626, 0.3046], ["Hf", 0.9222, 0.781, 0.5611], ["O", 0.5132, 0.7133, 0.537], ["Hf", 0.6399, 0.569, 0.443], ["Hf", 0.0896, 0.3447, 0.5056], ["O", 0.7561, 0.3015, 0.7326], ["O", 0.3078, 0.7326, 0.2671], ["O", 0.2396, 0.2327, 0.1053], ["O", 0.1987, 0.6112, 0.7431]]}, "run_times": ["r²SCAN and HSE06 on the channel's crystal in our DFT code (8 atoms): 322 s on 16 vCPUs (Intel Xeon).", "melt, quench and vibrations of the glass with PET-MAD, 6 runs (99 atoms): 1,165 to 2,119 s each on 4 vCPUs (AMD EPYC, Intel Xeon).", "r²SCAN relaxation of the glass in our DFT code, 6 runs (99 atoms): 106 to 568 s each on 16 vCPUs (AMD EPYC, Intel Xeon).", "levels of the glass in our DFT code, once with HSE06 and twice with dielectric-dependent PBE0, 6 runs (99 atoms): 459 to 1,024 s each on 16 vCPUs (AMD EPYC, Intel Xeon).", "melt and quench of the insulator on the channel with PET-MAD, 10 runs (239 atoms): 712 to 2,001 s each on 16 vCPUs (AMD EPYC, Intel Xeon).", "r²SCAN relaxation of the stack in our DFT code, 10 runs (239 atoms): 328 to 1,523 s each on 16 vCPUs (AMD EPYC, Intel Xeon)."]}